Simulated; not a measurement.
{"formula": "CaNi2Si", "space_group": "Pmmn", "property": "Bader charges", "method": {"name": "r²SCAN, with Bader's analysis of the density", "program": "our DFT code", "known_error": "In our tests on over 100 crystals, our DFT code's and VASP's mean charges of an element differed by 0.01 e in the median, and by about 0.3 e at most, in perchlorates, where our DFT code's match a calculation with all the electrons."}, "notes": ["A Bader charge is not an oxidation state: in a salt it's usually smaller, and in an alloy it also counts how the atoms share the space.", "Our own script averages the atoms' charges, and gives any maximum of the density on a bond between two like atoms of a non-metal or metalloid to those atoms.", "Electrons between the atoms, as in an electride, count as an atom's unless the density has a maximum there."], "values": {"mean_charges_e": {"Ca": 1.4, "Ni": -0.66, "Si": -0.08}, "mean_basin_volumes_Å3": {"Ca": 14.4, "Ni": 17.2, "Si": 18.4}}, "structure": {"origin_choice": 2, "cell": {"a": 3.947, "b": 6.384, "c": 5.342}, "sites": [["Ca", "2a", 0.25, 0.25, 0.1231], ["Ni", "4e", 0.25, 0.062, 0.611], ["Si", "2b", 0.25, 0.75, 0.3927]], "relaxed_in": "r²SCAN", "starting_structure": "a calculated one from the Alexandria database"}, "ground_state": {"method": "r²SCAN", "program": "our DFT code", "energy_above_hull_meV_per_atom": 0, "magnetic_order": "none"}, "run_times": {"this_property": ["Our DFT code, r²SCAN single point with Bader charges (8 atoms, 672 k-points): 37 s on 4 vCPUs (AMD EPYC)."]}}